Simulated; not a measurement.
{"formula": "C", "space_group": "Fd-3m", "property": "a dopant's or impurity's charge states, levels and formation energy", "of": {"defect": "N on C's site"}, "series": ["Guests on C's site in C (Fd-3m)", "N on C's site in different crystals"], "results": {"r²SCAN": {"method": {"name": "r²SCAN supercell at one k-point, searched from several starting structures in PBEsol, corrected for its size, and set against HSE06's band edges, with the energies of the states that are stable or nearly so from a larger supercell of 280 atoms", "program": "VASP 6.6.1 for the supercells and the alignment of the band edges, and our DFT code for the host's permittivities, gap in HSE06 and competing phases, with our own scripts for the search, the relaxations and the size correction", "known_error": "As it's run here, 16 levels of single donors were 0.12 eV from measured ones on average, or 39% of their mean depth. It gave no value for 4 more, which may be the harder ones. The tests of the method as it's run here weren't blind: the calculation, and our rules for which values count, were refined after results on those cases had been seen, though nothing was fitted to them. With earlier builds and no larger supercell, a blind test missed our pass mark on 20 donors, whose depths were 0.15 eV from measured ones on average (75% of the mean depth). Formation energies were checked only for 8 interstitial 3d metals in Si, and were 0.43 eV (16%) from measured ones on average, and mostly too low.", "formation_energies": "They are VASP's, all raised by 0.09 eV, which is our DFT code's difference from it on single points at a charge of +1, each with its own elements. That is because VASP's PAW files here are lighter."}, "values": {"host_band_gap_in_HSE06_eV": 5.3, "stable_charges": [1, 0, -1], "transition_levels": [{"charges": "+1/0", "above_valence_band_eV": 3.37, "below_conduction_band_eV": 1.92}, {"charges": "0/-1", "above_valence_band_eV": 4.6, "below_conduction_band_eV": 0.7}], "formation_energy_with_fermi_level_at_valence_band_top_eV": {"+1": 1.53, "0": 4.91, "-1": 9.51}, "formation_energy_with_fermi_level_in_mid_gap_eV": 4.18, "growth_for_these_energies": {"favours_the_defect": "most", "chemical_potentials_from_elements_at_0_K_eV": {"N": -1.03, "C": 0.12}, "in_equilibrium_with": ["N₂ gas at 1000 K and 1 bar"]}, "unpaired_electrons": {"+1": 0, "0": 1, "-1": 0}}, "bader_charges": {"method": "Bader's partition of r²SCAN's density in our DFT code, on VASP's structures and spins, in units of e. They are usually much smaller than formal charges.", "by_the_cell's_charge": {"+1": {"guest": -0.89, "atom_that_it_replaces": 0.0, "nearest_neighbours": [{"element": "C", "count": 4, "mean_charge": 0.2, "in_the_perfect_crystal": 0.0}]}, "0": {"guest": -1.0, "atom_that_it_replaces": 0.0, "nearest_neighbours": [{"element": "C", "count": 3, "mean_charge": 0.31, "in_the_perfect_crystal": 0.0}]}, "−1": {"guest": -1.1, "atom_that_it_replaces": 0.0, "nearest_neighbours": [{"element": "C", "count": 3, "mean_charge": 0.36, "in_the_perfect_crystal": 0.0}]}}}, "second_code": {"method": "Our DFT code repeated the stable states in r²SCAN as single points on VASP's structures and spins, with its own PAW files and its own energies of the elements. It then searched each for a lower electronic state, with the spin free and the atoms held. The structures, the band edges, any change in a larger supercell and any hydrogen-like estimate are taken from the first calculation, so those aren't checked.", "levels_above_valence_band": {"(+1/0)": {"VASP_eV": 3.37, "dft_eV": 3.4, "difference_as_percent_of_the_gap": 0.5}, "(0/−1)": {"VASP_eV": 4.6, "dft_eV": 4.61, "difference_as_percent_of_the_gap": 0.1}}, "formation_energy_from_the_elements_in_mid_gap": {"VASP_eV": 2.95, "dft_eV": 3.04, "difference_as_percent": 3.1}, "search_by_charge": {"+1": "It found no state more than 0.05 eV lower.", "0": "It found no state more than 0.05 eV lower.", "−1": "It found no state more than 0.05 eV lower."}}, "g0w0": {"method": "Our DFT code ran G₀W₀ from r²SCAN, without spin–orbit coupling, on the host's own cell, with a k-mesh of 6×6×6, and on the defect's closed shells, with the supercell's 128 sites and one k-point. A closed shell's quasiparticle gives the level with the atoms held, and our own code corrects that for the cell's size, taking its charge as a point. VASP's energy of the relaxation that follows is added where an electron leaves, and subtracted where one arrives. A level that takes several electrons at once is the mean of its steps. These levels weren't converged in the cell's size or checked against measurements, and a d or f level can depend strongly on the functional from which G₀W₀ starts.", "host's_gap_eV": 5.78, "levels": {"(+1/0)": {"r²SCAN's_level_as_percent_of_HSE06's_gap": 64, "G₀W₀'s_level_above_its_valence_band_eV": 3.84, "as_percent_of_its_gap": 66, "steps": [{"from_charge": 1, "to_charge": 0, "G₀W₀'s_level_with_the_atoms_held_eV": 4.98, "r²SCAN's_relaxation_energy_eV": 1.15, "doubt": "Relaxed from its copy nearest the initial structure, the final state lies 0.06 eV higher in this supercell, so the relaxation energy is unsure by at least that difference.", "change_in_a_larger_supercell_eV": 0.01}]}, "(0/−1)": {"r²SCAN's_level_as_percent_of_HSE06's_gap": 87, "G₀W₀'s_level_above_its_valence_band_eV": 4.97, "as_percent_of_its_gap": 86, "steps": [{"from_charge": -1, "to_charge": 0, "G₀W₀'s_level_with_the_atoms_held_eV": 4.84, "r²SCAN's_relaxation_energy_eV": 0.23, "change_in_a_larger_supercell_eV": -0.09}]}}}}, "HSE06": {"method": {"name": "HSE06 supercell at one k-point, with the atoms relaxed from where r²SCAN left them after a search in PBEsol, and corrected for its size, with r²SCAN's changes of energy in a larger supercell of 280 atoms", "program": "Our DFT code, after the semilocal runs in VASP 6.6.1, with our own scripts for the search, the relaxations and the size correction", "known_error": "As it's run here, 19 levels of single donors were 0.10 eV from measured ones on average, or 32% of their mean depth. It gave no value for 1 more, which may be the harder ones. The tests of the method as it's run here weren't blind: the calculation, and our rules for which values count, were refined after results on those cases had been seen, though nothing was fitted to them. With an earlier build of VASP, no larger supercell and the atoms held, a blind test missed our pass mark on 20 donors, whose depths were 0.13 eV from measured ones on average (59% of the mean depth)."}, "values": {"host_band_gap_eV": 5.3, "stable_charges": [1, 0, -1], "transition_levels": [{"charges": "+1/0", "above_valence_band_eV": 3.45, "below_conduction_band_eV": 1.85}, {"charges": "0/-1", "above_valence_band_eV": 4.55, "below_conduction_band_eV": 0.75}], "capture_of_a_carrier": {"charge_before": 0, "captures": "hole", "zero_phonon_line_eV": 3.45, "relaxation_energy_eV": 1.36, "mean_phonon_energy_meV": 72, "huang_rhys_factor": 18.9, "classical_barrier_to_nonradiative_capture_eV": 0.8, "emission_peak_if_radiative_eV": 2.09, "emission_width_at_300_K_eV": 0.78}}}, "DD-RSH-CAM": {"method": {"name": "DD-RSH-CAM supercell at one k-point, with the atoms relaxed from where r²SCAN left them after a search in PBEsol, and corrected for its size, with r²SCAN's changes of energy in a larger supercell of 280 atoms", "program": "Our DFT code, after the semilocal runs in VASP 6.6.1, with our own scripts for the search, the relaxations and the size correction", "known_error": "As it's run here, 20 levels of single donors were 0.15 eV from measured ones on average, or 50% of their mean depth, and mostly too deep. The tests of the method as it's run here weren't blind: the calculation, and our rules for which values count, were refined after results on those cases had been seen, though nothing was fitted to them. With an earlier build of VASP, no larger supercell and the atoms held, a blind test missed our pass mark on 17 donors, whose depths were 0.19 eV from measured ones on average (79% of the mean depth)."}, "values": {"host_band_gap_eV": 5.56, "stable_charges": [1, 0, -1], "transition_levels": [{"charges": "+1/0", "above_valence_band_eV": 3.61, "below_conduction_band_eV": 1.95}, {"charges": "0/-1", "above_valence_band_eV": 4.73, "below_conduction_band_eV": 0.83}], "capture_of_a_carrier": {"charge_before": 0, "captures": "hole", "zero_phonon_line_eV": 3.61, "relaxation_energy_eV": 1.35, "mean_phonon_energy_meV": 72, "huang_rhys_factor": 18.7, "classical_barrier_to_nonradiative_capture_eV": 0.95, "emission_peak_if_radiative_eV": 2.26, "emission_width_at_300_K_eV": 0.78}}}}, "formation_energy_from_the_elements_in_mid_gap": {"about": "The guest comes from its element at 0 K, and any atom that it replaces returns to its own, so no compound limits their chemical potentials. The Fermi level is in the middle of HSE06's gap, and each method has its own lowest charge there. The elements have r²SCAN's structures and magnetic orders in each method, but for weak moments and moves worth under 0.05 eV, and any change that r²SCAN found in a larger supercell is added in each. Unless it's noted otherwise, the r²SCAN and rev-vdW-DF2 values are VASP's, shifted by our DFT code's difference from it on single points in r²SCAN. The HSE06 value comes from the same code and supercells as its levels, with no dispersion forces. The rev-vdW-DF2 value comes from single points in VASP on r²SCAN's structures and spins, at each charge within 0.5 eV of the lowest in r²SCAN. HSE06's and rev-vdW-DF2's formation energies haven't been checked against measurements.", "r²SCAN": {"program": "VASP, shifted towards our DFT code", "charge": 1, "energy_eV": 3.04}, "HSE06": {"program": "our DFT code", "charge": 1, "energy_eV": 3.2, "by_charge_with_fermi_level_at_valence_band_top_eV": {"+1": 0.55, "0": 4.0, "−1": 8.54}}, "rev-vdW-DF2": {"program": "VASP, shifted towards our DFT code", "charge": 1, "energy_eV": 2.99}, "agreement": {"on_the_sign": "they agree", "spread_eV": 0.21, "spread_as_percent_of_the_mean_size": 7}}, "explaining_quantities": {"about": "These are for the first supercell, and the charges that came out stable, except those whose energy is only an estimate. Each functional relaxes from the last one's structure, and stops once it's predicted to gain under 8 meV more (16 in r²SCAN, after its first step), so distances may be a few hundredths of an Å off its own minimum, or still the last one's. One k-point can split bonds that should be equal, by as much as 6% for a soft centre in a narrow gap, and so a splitting of that size doesn't show a real distortion. A guest's move off its site may be false too. Orbitals are Kohn–Sham ones at the supercell's one k-point, which misses the band edges, and count from that functional's own valence-band top with no correction for the cell's charge, so they aren't transition levels. The nearest atoms needn't all be bonded.", "host_band_edges_on_r²SCAN's_structure_with_the_mean_potentials_aligned": {"r²SCAN": {"valence_band_top_eV": 0.0, "conduction_band_bottom_eV": 4.33}, "HSE06": {"valence_band_top_eV": -0.6, "conduction_band_bottom_eV": 4.7}}, "host_static_permittivity_in_r²SCAN_principal_values": [5.8, 5.8, 5.8], "r²SCAN": {"moments_and_shares": "within VASP's atomic spheres", "nearest_atoms_of_the_replaced_atom_Å": {"C": [1.54, 1.54, 1.54, 1.54]}, "by_charge": {"+1": {"no_atom_moved_in_this_functional": true, "nearest_atoms_Å": {"C": [1.55, 1.55, 1.55, 1.56]}, "guest_off_its_site_Å": 0.0, "largest_move_of_a_host_atom_Å": 0.01, "the_cell's_moment_μB": 0, "highest_filled_orbital": {"eV": -0.39, "percent_on_the_guest": 0}, "lowest_empty_orbital": {"eV": 4.13, "percent_on_the_guest": 21}}, "0": {"no_atom_moved_in_this_functional": true, "nearest_atoms_Å": {"C": [1.47, 1.48, 1.48, 1.99]}, "guest_off_its_site_Å": 0.21, "largest_move_of_a_host_atom_Å": 0.24, "the_cell's_moment_μB": 1, "moment_on_the_guest_μB": 0.17, "highest_filled_orbital": {"eV": 2.33, "percent_on_the_guest": 28}, "lowest_empty_orbital": {"eV": 4.17, "percent_on_the_guest": 17}}, "-1": {"no_atom_moved_in_this_functional": true, "nearest_atoms_Å": {"C": [1.43, 1.44, 1.45, 2.15]}, "guest_off_its_site_Å": 0.33, "largest_move_of_a_host_atom_Å": 0.29, "the_cell's_moment_μB": 0, "highest_filled_orbital": {"eV": 3.59, "percent_on_the_guest": 18}, "lowest_empty_orbital": {"eV": 4.99, "percent_on_the_guest": 2}}}}, "HSE06": {"moments_and_shares": "Hirshfeld's and Voronoi's, in our DFT code", "nearest_atoms_of_the_replaced_atom_Å": {"C": [1.54, 1.54, 1.54, 1.54]}, "by_charge": {"+1": {"no_atom_moved_in_this_functional": true, "nearest_atoms_Å": {"C": [1.55, 1.55, 1.55, 1.56]}, "guest_off_its_site_Å": 0.0, "largest_move_of_a_host_atom_Å": 0.01, "the_cell's_moment_μB": 0, "highest_filled_orbital": {"eV": -0.42, "percent_on_the_guest": 0}, "lowest_empty_orbital": {"eV": 5.16, "percent_on_the_guest": 11}}, "0": {"nearest_atoms_Å": {"C": [1.47, 1.47, 1.47, 2.03]}, "guest_off_its_site_Å": 0.23, "largest_move_of_a_host_atom_Å": 0.26, "the_cell's_moment_μB": 1, "moment_on_the_guest_μB": 0.18, "highest_filled_orbital": {"eV": 2.29, "percent_on_the_guest": 20}, "lowest_empty_orbital": {"eV": 4.92, "percent_on_the_guest": 12}}, "-1": {"nearest_atoms_Å": {"C": [1.43, 1.44, 1.44, 2.2]}, "guest_off_its_site_Å": 0.36, "largest_move_of_a_host_atom_Å": 0.3, "the_cell's_moment_μB": 0, "highest_filled_orbital": {"eV": 3.72, "percent_on_the_guest": 12}, "lowest_empty_orbital": {"eV": 5.99, "percent_on_the_guest": 1}}}}, "DD-RSH-CAM": {"moments_and_shares": "Hirshfeld's and Voronoi's, in our DFT code", "nearest_atoms_of_the_replaced_atom_Å": {"C": [1.54, 1.54, 1.54, 1.54]}, "by_charge": {"+1": {"no_atom_moved_in_this_functional": true, "nearest_atoms_Å": {"C": [1.55, 1.55, 1.55, 1.56]}, "guest_off_its_site_Å": 0.0, "largest_move_of_a_host_atom_Å": 0.01, "the_cell's_moment_μB": 0, "highest_filled_orbital": {"eV": -0.43, "percent_on_the_guest": 0}, "lowest_empty_orbital": {"eV": 5.46, "percent_on_the_guest": 10}}, "0": {"nearest_atoms_Å": {"C": [1.47, 1.47, 1.47, 2.03]}, "guest_off_its_site_Å": 0.23, "largest_move_of_a_host_atom_Å": 0.26, "the_cell's_moment_μB": 1, "moment_on_the_guest_μB": 0.18, "highest_filled_orbital": {"eV": 2.22, "percent_on_the_guest": 20}, "lowest_empty_orbital": {"eV": 5.28, "percent_on_the_guest": 12}}, "-1": {"nearest_atoms_Å": {"C": [1.43, 1.44, 1.44, 2.19]}, "guest_off_its_site_Å": 0.35, "largest_move_of_a_host_atom_Å": 0.3, "the_cell's_moment_μB": 0, "highest_filled_orbital": {"eV": 3.69, "percent_on_the_guest": 12}, "lowest_empty_orbital": {"eV": 6.28, "percent_on_the_guest": 1}}}}}, "structure": {"host": {"relaxed_in": "r²SCAN", "relaxed_by": "our DFT code", "origin_choice": 2, "cell": {"a": 3.56}, "sites": [["C", "8a", 0.125, 0.125, 0.125]], "starting_structure": "a measured one from the Crystallography Open Database"}, "defect_in_r²SCAN": {"supercell_vectors_Å": [[7.119, -7.119, 0.0], [7.119, 0.0, 7.119], [0.0, -7.119, 7.119]], "the_16_nearest_atoms_from_the_guest_by_charge_Å": {"+1": [["C", 0.9, -0.9, 0.9], ["C", -0.9, 0.9, 0.9], ["C", -0.9, -0.9, -0.9], ["C", 0.9, 0.9, -0.9], ["C", 1.78, 0.01, 1.78], ["C", 1.78, -1.78, -0.01], ["C", 1.78, 1.78, 0.01], ["C", 0.0, 1.78, 1.78], ["C", -0.01, -1.78, 1.78], ["C", 1.78, -0.01, -1.78], ["C", 0.0, -1.78, -1.78], ["C", -0.01, 1.78, -1.78], ["C", -1.78, -1.78, 0.01], ["C", -1.78, 1.78, -0.01], ["C", -1.78, 0.01, -1.78], ["C", -1.78, -0.01, 1.78]], "0": [["C", -0.97, -0.78, -0.78], ["C", 0.79, -0.78, 0.97], ["C", 0.79, 0.97, -0.78], ["C", -1.14, 1.16, 1.15], ["C", -0.11, -1.67, -1.67], ["C", 1.68, -1.67, 0.12], ["C", 1.68, 0.12, -1.67], ["C", -1.89, 0.13, -1.64], ["C", -1.89, -1.64, 0.13], ["C", -0.13, -1.64, 1.89], ["C", 1.65, 0.13, 1.89], ["C", -0.13, 1.89, -1.64], ["C", 1.65, 1.89, 0.13], ["C", -1.92, 0.15, 1.92], ["C", -1.92, 1.92, 0.15], ["C", -0.15, 1.92, 1.92]], "-1": [["C", -1.01, -0.72, -0.72], ["C", 0.73, -0.72, 1.02], ["C", 0.73, 1.02, -0.72], ["C", -1.23, 1.25, 1.25], ["C", -0.18, -1.61, -1.62], ["C", 1.62, -1.61, 0.18], ["C", 1.62, 0.19, -1.61], ["C", -1.94, -1.57, 0.19], ["C", -1.94, 0.2, -1.57], ["C", -0.19, -1.57, 1.95], ["C", -0.19, 1.95, -1.57], ["C", 1.58, 0.2, 1.95], ["C", 1.58, 1.95, 0.2], ["C", 0.72, -2.49, -0.71], ["C", 0.72, -0.71, -2.49], ["C", 2.5, -0.71, -0.71]]}}}, "notes": {"on all the methods": ["Charges from +1 to −1 were calculated, in a supercell of 128 atoms whose images lie 10.1 Å apart. There, at one mean-value k-point, away from Γ, VASP relaxed 42 defect structures with PBEsol, and then, with r²SCAN, the best at each charge that the defect held. A relaxation stops, often at its first step in the second functional, once it is predicted to gain under 4 meV more in the first or 8 meV in the second (16 after its first step), and that gain is counted. One that runs out of steps may have up to 50 meV left. The size correction (after Kumagai and Oba) uses a static permittivity of 5.8. Of the structures in PBEsol, 28 began from random distortions, at charges of +1, 0 and −1. Where PBEsol left other forms near the best there, the lowest few were relaxed in r²SCAN too. Last, four in PBEsol began from the best structure of a nearby charge. That stage found no clearly lower state that is counted.", "Only the nearest neighbours are listed, so longer bonds may be left out.", "Every value leaves out spin–orbit coupling, which in r²SCAN hardly changes the host's gap.", "The host was relaxed with its symmetry kept. On a coarser k-mesh that both codes took, VASP's gap with the supercell's PAW files differs from our DFT code's in HSE06 by −0.018 eV (−0.3%), and in DD-RSH-CAM by −0.009 eV (−0.2%).", "DD-RSH-CAM's share of exact exchange comes from the electronic permittivity in r²SCAN, and wasn't made self-consistent. Fitted to the screening in the random-phase approximation on r²SCAN's bands, its inverse range is 1.68 Å⁻¹.", "The search can still miss a lower structure. In 91 settled defects of a random sample, twelve further random starting structures at each charge that they held lowered the least energy at some Fermi level by over 0.1 eV in 11, in r²SCAN's first supercell. The median of those falls was 0.4 eV (17% of the gap), and the largest 1.9 eV. Counting unstable charges too, 27 of 424 states fell by over 0.1 eV. This record's values include no such further random structures.", "To scale any error here, 0.1 eV is 1.9% of this crystal's gap in HSE06. The tests and other runs of ours that the methods' notes cite mostly used earlier builds of the programs."], "on r²SCAN": ["Aligned by the mean electrostatic potential, HSE06's valence-band top lies 0.60 eV below r²SCAN's, and its conduction-band bottom 0.38 eV above r²SCAN's, whose gap is 4.33 eV with the supercell's settings. Unless it is said below, a deep level stays put while those edges move, so its depth changes by that edge's shift.", "With r²SCAN, VASP also relaxed the states that are stable or nearly so in a larger supercell, of 280 atoms whose images lie 12.8 Å apart, and corrected them likewise. That changed their energies by −0.02 eV at +1, −0.02 eV at 0 and −0.11 eV at −1. The results include those changes, while the structures and the relaxation that follows a capture are the first cell's. Any other charge takes the change of the nearest one that was repeated.", "At a charge of +1, it has 4 C at 1.55 Å, where C had 4 C at 1.54 Å. At a charge of 0, with one unpaired electron and 51% of the atoms' spin on one C, it has 3 C at 1.47 Å, where C had 4 C at 1.54 Å (of which 1 C is now 1.99 Å away). At a charge of −1, it has 3 C at 1.44 Å, where C had 4 C at 1.54 Å (of which 1 C is now 2.15 Å away), and lies 0.3 Å off the site.", "By the forces that set off that motion, the phonons' mean energy is 75 meV, and so the Huang–Rhys factor is 15. That makes the band 0.68 eV wide at half its height in the cold, and 0.72 eV at 300 K. The two states' parabolas cross 1.1 eV up, which is the classical barrier to capture without light. Any error in HSE06's gap passes into these energies. Stiff modes rule the phonons' mean energy, so the Huang–Rhys factor is a lower bound. In our tests of an earlier version of this method in GaN, emission peaks were 0.15 to 0.9 eV too low, or 4 to 26% of its gap.", "N₂ is taken as no richer than at 1000 K and 1 bar, and all else is at 0 K.", "HSE06 often makes so wide a gap too narrow, by a few tenths of an eV or, in the widest, by over 2 eV, so levels may lie further from one edge or both than is given, and one just inside the true gap may be missed. The edges' error also passes into the formation energies of charged states, and of those with a shallow or localised carrier.", "The chemical potentials rest on energies at 0 K in r²SCAN, by our DFT code, of the elements, the host and any competing phases, each relaxed within its symmetry and searched for lower magnetic states in small cells. Those phases were picked from lists of known and predicted crystals by earlier calculations and learned potentials' estimates, so one may have been missed. Unmeasured cells that seem to be only the host with a little of the guest weren't counted.", "Carbon's chemical potential is diamond's own, counted from graphite."], "on HSE06": ["Our DFT code then relaxed the perfect cell and three of the defect's structures in HSE06, on the same lattice. The perfect cell's atoms hardly moved. The valence-band top is the perfect cell's highest level, moved by HSE06's step from its k-point to the true top, and the gap of 5.3 eV is HSE06's by our DFT code.", "At each structure's end our DFT code searched for a lower electronic state, with the net spin free. The atoms were held in that search, so it can miss a state that is lower only once they have moved. For the states that count it found none more than 0.03 eV lower.", "With r²SCAN, VASP also relaxed the states that are stable or nearly so in a larger supercell, of 280 atoms whose images lie 12.8 Å apart, and corrected them likewise. That changed their energies by −0.02 eV at +1, −0.02 eV at 0 and −0.11 eV at −1. HSE06 wasn't run in that cell, and its energies at those charges are given the same changes. Any other charge takes the change of the nearest one that was repeated.", "As the Fermi level rises through the gap, the defect's charge goes from +1 to 0, then −1. (+1/0) lies 3.45 eV above the valence-band top and 1.85 eV below the conduction-band bottom. (0/−1) lies 4.55 eV above the valence-band top and 0.75 eV below the conduction-band bottom.", "At a charge of +1, it has 4 C at 1.55 Å, where C had 4 C at 1.54 Å. At a charge of 0, with one unpaired electron and 46% of the atoms' spin on one C, it has 3 C at 1.47 Å, where C had 4 C at 1.54 Å (of which 1 C is now 2.03 Å away). At a charge of −1, it has 3 C at 1.44 Å, where C had 4 C at 1.54 Å (of which 1 C is now 2.20 Å away), and lies 0.4 Å off the site.", "The defect's own relaxation in HSE06 gained 0.00 eV at +1, 0.01 eV at 0 and 0.01 eV at −1.", "At a charge of 0 the defect can capture a hole from the valence-band top, which frees 3.45 eV. The atoms then move, by 1.4 amu^½ Å in mass-weighted distance, and give 1.36 eV to phonons, so the emission peaks at 2.09 eV. By the forces that set off that motion, the phonons' mean energy is 72 meV, and so the Huang–Rhys factor is 19. That makes the band 0.74 eV wide at half its height in the cold, and 0.78 eV at 300 K. The two states' parabolas cross 0.80 eV up, which is the classical barrier to capture without light. Any error in HSE06's gap passes into these energies. Stiff modes rule the phonons' mean energy, so the Huang–Rhys factor is a lower bound. This hybrid's light, as it's calculated here, wasn't checked against measurement.", "HSE06 often makes so wide a gap too narrow, by a few tenths of an eV or, in the widest, by over 2 eV, so levels may lie further from one edge or both than is given, and one just inside the true gap may be missed."], "on DD-RSH-CAM": ["Our DFT code then relaxed the perfect cell and three of the defect's structures in DD-RSH-CAM, on the same lattice. The perfect cell's atoms hardly moved. The valence-band top is the perfect cell's highest level, moved by DD-RSH-CAM's step from its k-point to the true top, and the gap of 5.6 eV is DD-RSH-CAM's by our DFT code. DD-RSH-CAM's share of exact exchange falls from 100% at short range to 17% at long range, which is the inverse of the crystal's electronic permittivity, and is half way between at 0.3 Å.", "At each structure's end our DFT code searched for a lower electronic state, with the net spin free. The atoms were held in that search, so it can miss a state that is lower only once they have moved. For the states that count it found none more than 0.03 eV lower.", "With r²SCAN, VASP also relaxed the states that are stable or nearly so in a larger supercell, of 280 atoms whose images lie 12.8 Å apart, and corrected them likewise. That changed their energies by −0.02 eV at +1, −0.02 eV at 0 and −0.11 eV at −1. DD-RSH-CAM wasn't run in that cell, and its energies at those charges are given the same changes. Any other charge takes the change of the nearest one that was repeated.", "As the Fermi level rises through the gap, the defect's charge goes from +1 to 0, then −1. (+1/0) lies 3.61 eV above the valence-band top and 1.95 eV below the conduction-band bottom. (0/−1) lies 4.73 eV above the valence-band top and 0.83 eV below the conduction-band bottom.", "That puts (+1/0) 1.92 eV and (0/−1) 0.70 eV below HSE06's conduction-band bottom.", "At a charge of +1, it has 4 C at 1.55 Å, where C had 4 C at 1.54 Å. At a charge of 0, with one unpaired electron and 46% of the atoms' spin on one C, it has 3 C at 1.47 Å, where C had 4 C at 1.54 Å (of which 1 C is now 2.03 Å away). At a charge of −1, it has 3 C at 1.44 Å, where C had 4 C at 1.54 Å (of which 1 C is now 2.19 Å away), and lies 0.4 Å off the site.", "The defect's own relaxation in DD-RSH-CAM gained 0.00 eV at +1, 0.01 eV at 0 and 0.01 eV at −1.", "At a charge of 0 the defect can capture a hole from the valence-band top, which frees 3.61 eV. The atoms then move, by 1.4 amu^½ Å in mass-weighted distance, and give 1.35 eV to phonons, so the emission peaks at 2.26 eV. By the forces that set off that motion, the phonons' mean energy is 72 meV, and so the Huang–Rhys factor is 19. That makes the band 0.73 eV wide at half its height in the cold, and 0.78 eV at 300 K. The two states' parabolas cross 0.95 eV up, which is the classical barrier to capture without light. Any error in DD-RSH-CAM's gap passes into these energies. Stiff modes rule the phonons' mean energy, so the Huang–Rhys factor is a lower bound. This hybrid's light, as it's calculated here, wasn't checked against measurement."]}, "run_times": ["HSE06 single point, with a search for lower states, in our DFT code (128 atoms): 159 s on 8 vCPUs (AMD EPYC).", "HSE06 relaxation, with a search for lower states, in our DFT code (128 atoms): 83 s on 8 vCPUs (AMD EPYC).", "HSE06 band edges of the host in our DFT code (2 atoms): 4 s on 16 vCPUs (AMD EPYC).", "HSE06 relaxation, with a search for lower states, in our DFT code, 2 runs (128 atoms): 13 to 16 s each on one H100.", "HSE06 relaxation, with a search for lower states, in our DFT code (128 atoms): 13 s on one H200.", "DD-RSH-CAM single point, with a search for lower states, in our DFT code (128 atoms): 253 s on 8 vCPUs (AMD EPYC).", "DD-RSH-CAM relaxation, with a search for lower states, in our DFT code (128 atoms): 114 s on 8 vCPUs (AMD EPYC).", "DD-RSH-CAM band edges of the host in our DFT code (2 atoms): 5 s on 16 vCPUs (AMD EPYC).", "DD-RSH-CAM relaxation, with a search for lower states, in our DFT code (128 atoms): 28 s on one H200.", "DD-RSH-CAM relaxation, with a search for lower states, in our DFT code, 2 runs (128 atoms): 19 to 24 s each on one H100.", "HSE06 single point, with a search for lower states, in our DFT code (128 atoms): 10 s on one H100.", "DD-RSH-CAM single point, with a search for lower states, in our DFT code (128 atoms): 16 s on one H100.", "HSE06 single point of a reference in our DFT code, 2 runs (2 to 4 atoms): 8 to 26 s each on 8 vCPUs (AMD EPYC).", "r²SCAN single point, with a search for lower states, in our DFT code, 4 runs (128 atoms): 54 to 70 s each on 8 vCPUs (AMD EPYC).", "r²SCAN single point of a reference in our DFT code, 2 runs (2 to 4 atoms): 3 to 4 s each on 8 vCPUs (AMD EPYC).", "G₀W₀ of the host in our DFT code (2 atoms): 4 s on 32 vCPUs (AMD EPYC).", "G₀W₀ of a doped supercell in our DFT code, 2 runs (128 atoms): 21 to 43 s each on 32 vCPUs (AMD EPYC)."]}